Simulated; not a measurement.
{"formula": "Ca2RuNbO6", "space_group": "P2_1/m", "property": "relaxed structure and formation energy", "method": {"name": "r²SCAN", "program": "dft", "known_error": "On oxides and halides in our tests, it missed measured formation enthalpies by 0.07 eV per atom and volumes by 1% on average. Its competing phases and elements may have used any of our builds. Put on one zero, their energies agreed within 0.13 meV per atom in nine of ten, but about one magnetic run in fifty ended in another state."}, "notes": ["A learned potential took the relaxation's first steps, and DFT finished it. No distortion of lower symmetry was looked for, except any that an order of spins or orbitals brings, so the crystal may be unstable against one.", "The hull is built from a list of measured and predicted phases of these elements, in the same method. Most of those were relaxed by a learned potential and then loosely by DFT, which in a few left the potential's cell as it was.", "In our tests the cohesive energies of 22 transition metals missed by 0.4 eV per atom on average, and a compound carries its elements' errors in proportion.", "A label such as Ca1 counts that element's sites, in the structure's order.", "The formation energy is relative to fcc Ca, hcp Ru, bcc Nb and O₂ molecules.", "Our list of phases has no other structure of this formula, so none was compared.", "Without a U, r²SCAN can turn an insulating oxide or halide with moments into a metal.", "The calculation leaves out spin–orbit coupling, which is strong on Ru, and can change or remove the moments, and with them the order and any gap.", "r²SCAN can give a metal moments that are too large, or that the real one lacks, and can choose the wrong order."], "caution": "Some of these results are doubtful; see the notes after them.", "values": {"formation_energy_eV_per_atom": -2.678, "energy_above_hull_meV_per_atom": 28, "cohesive_energy_eV_per_atom": 6.07, "band_gap_eV": 0.0, "states_at_fermi_level_per_eV_per_atom": 0.08, "unenhanced_sommerfeld_coefficient_mJ_per_K2_per_mol_of_atoms": 0.19, "density_g_per_cm3": 5.22, "volume_Å3_per_atom": 11.78, "magnetic_order": "ferromagnetic", "kind_of_order_is_decided_in_this_method": false, "net_moment_μB_per_formula_unit": 1.0, "dimensions_of_bonding": 3, "is_polar": false, "nearest_neighbours_Å": {"Nb–O": 1.97, "Ru–O": 2.01, "Ca–O": 2.33}, "neighbours": {"Ca1 and Ca2": "8 O at 2.33 to 2.75 Å [1 more O at 3.15 to 3.20 Å]", "Ru": "6 O (2 at 2.01 and 4 at 2.07 Å) [RuO₆ octahedron]", "Nb": "6 O (4 at 1.97 and 2 at 2.00 Å) [NbO₆ octahedron]", "O1": "2 Nb at 2.00 Å (149° apart) and 2 Ca at 2.33 and 2.46 Å", "O2": "2 Ru at 2.01 Å (149° apart) and 2 Ca at 2.33 and 2.37 Å", "O3 and O4": "1 Nb at 1.97 Å, 1 Ru at 2.07 Å (Nb–O–Ru 150°) and 3 Ca at 2.34 to 2.75 Å"}, "shortest_distances_of_other_pairs_Å": {"Ca–Ru": 3.11, "Ca–Nb": 3.2, "Ca–Ca": 3.71, "Ru–Ru": 3.86, "Nb–Nb": 3.86, "Ru–Nb": 3.91}, "lowest_mixture_of_other_formulas": [{"formula": "Ca2Nb2O7", "space_group": "P2_1", "share_of_atoms": 0.412, "formation_energy_eV_per_atom": -3.2, "structure_is_from": "the Materials Project"}, {"formula": "CaRuO3", "space_group": "Pnma", "share_of_atoms": 0.375, "formation_energy_eV_per_atom": -2.075, "structure_is_from": "the Materials Project"}, {"formula": "Ca4Nb2O9", "space_group": "P2_1/c", "share_of_atoms": 0.188, "formation_energy_eV_per_atom": -3.243, "structure_is_from": "the Materials Project"}, {"formula": "Ru", "share_of_atoms": 0.025}], "energy_above_that_mixture_meV_per_atom": 28}, "structure": {"cell": {"a": 5.416, "b": 7.726, "c": 5.629, "beta": 89.99}, "sites": [["Ca", "2e", 0.0122, 0.25, 0.4338], ["Ca", "2e", 0.4811, 0.25, 0.9521], ["Ru", "2a", 0, 0, 0], ["Nb", "2d", 0.5, 0, 0.5], ["O", "2e", 0.5943, 0.25, 0.5295], ["O", "2e", 0.904, 0.25, 0.0256], ["O", "4f", 0.2072, 0.0467, 0.6983], ["O", "4f", 0.3037, 0.0488, 0.2131]], "relaxed_in": "r²SCAN", "before_relaxation": {"source": "a calculated one from the Open Quantum Materials Database", "space_group": "P2_1/m", "cell": {"a": 5.413, "b": 7.713, "c": 5.647, "beta": 90.54}, "sites": [["Ca", "2e", 0.0121, 0.25, 0.4314], ["Ca", "2e", 0.4764, 0.25, 0.9488], ["Ru", "2a", 0, 0, 0], ["Nb", "2d", 0.5, 0, 0.5], ["O", "2e", 0.6015, 0.25, 0.5345], ["O", "2e", 0.8952, 0.25, 0.0269], ["O", "4f", 0.2031, 0.0487, 0.698], ["O", "4f", 0.3036, 0.0528, 0.2101]]}}, "notes_on_the_results": {"notes": ["The states at the Fermi level are averaged over about 0.1 eV. Its bands overlap so little that this average may be what gives it most of them, so they and the Sommerfeld coefficient are only rough.", "Through its 8 O, Ca1 shares faces with 2 Ru, edges with 4 Ca and 4 Nb, and corners with 6 Ca and 2 Ru. Through its 8 O, Ca2 shares faces with 2 Nb, edges with 4 Ca and 4 Ru, and corners with 6 Ca and 2 Nb. Through its 6 O, Ru shares faces with 2 Ca, edges with 4 Ca, and corners with 2 Ca, 2 Ru (Ru–O–Ru 149°) and 4 Nb. Through its 6 O, Nb shares faces with 2 Ca, edges with 4 Ca, and corners with 2 Ca, 4 Ru and 2 Nb (Nb–O–Nb 149°).", "The magnetic order is undecided, since the lowest states are too close to rank with confidence.", "It has no gap, as the valence and conduction bands overlap, by at least 0.18 eV."]}, "run_times": {"relaxation_and_ground_state": ["The learned potential PET-MAD, first guess at the structure, which DFT may not use (20 atoms): 15 s on 4 vCPUs (Intel Xeon).", "r²SCAN single point, 2 runs (20 atoms): 16 s (108 k-points, light settings) and 22 s (36 k-points, spin-polarised) on 4 vCPUs (AMD EPYC).", "r²SCAN single point, 21 runs (spin-polarised): from 11 s (20 atoms, 108 k-points, light settings) to 4.1 min (40 atoms, 256 k-points) on 16 vCPUs, summing to 18 min.", "r²SCAN relaxation, 4 runs (spin-polarised): from 29 s (20 atoms, 168 k-points, 5 steps) to 3.0 min (40 atoms, 100 k-points, 5 steps) on 16 vCPUs (AMD EPYC), summing to 6.0 min.", "r²SCAN single point with band energies, 4 runs (20 atoms, 512 k-points, spin-polarised): from 46 s (bands at 20 k-points) to 80 s (bands at 280 k-points) on 16 vCPUs (AMD EPYC), summing to 4.1 min.", "Together these used 7.5 vCPU-hours."]}}